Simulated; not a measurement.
{"formula": "Au4GaBi", "space_group": "C2/m", "property": "optical response and colour of a metal", "method": {"name": "r²SCAN", "program": "dft", "known_error": "In our tests on 21 metals, its reflectance near 633 nm missed the measured one by 4 percentage points in the median, but by 19 to 28 in copper, TiN and AuAl₂, and in an earlier test by 38 in VN."}, "notes": ["The spectrum is that of independent particles, without local fields or spin–orbit coupling. The free electrons' damping isn't calculated, but taken as 0.1 eV. The transitions between bands are smeared by 0.1 eV, and their lifetimes, which would smooth peaks and dips, are left out.", "A reflectance is a flat surface's at normal incidence, and the colour is that of its mirror reflection in daylight. They and ε are means over polarisations. The film is free-standing and has that mean ε, and the sunlight is AM1.5G. The sphere is far smaller than the wavelength, and a value for a range is a mean over photon energy.", "r²SCAN puts the filled d bands of Au too high, so any transitions from them begin too low, in a true metal by some tenths of an eV.", "The lowest plasmon is taken as the first energy at which ε₁ rises through zero with an ε₂ under 2, or under 5 if that zero is sharp. The strongest peak of energy loss can lie far higher. Over 8 eV ε₁ often grazes zero, so the plasmon can be many eV wide, and another zero could have counted. Its energy hasn't been tested against measurement."], "values": {"unscreened_plasma_energy_of_free_electrons_eV": 4.04, "least_unscreened_plasma_energy_over_polarisations_eV": 3.45, "polarisation_of_plasmon_and_onset": "in the direction in which the crystal conducts best", "lowest_plasmon_eV": 10.32, "interband_onset_eV": null, "reflectance_percent": {"450 nm": 65, "550 nm": 66, "633 nm": 69, "650 nm": 70}, "permittivity_at_633_nm": {"ε1": -14, "ε2": 25}, "interband_ε2": {"0.5 eV": 84, "0.75 eV": 71, "1 eV": 60, "1.25 eV": 46, "1.5 eV": 40, "2 eV": 23, "3 eV": 12, "5 eV": 5.3}, "plasmonic_quality_−ε1/ε2_at_633_nm": 0.57, "colour_CIELAB": {"L*": 85, "a*": 1, "b*": 1, "C*": 2}, "sunlight_absorbed_by_an_opaque_piece_percent": 31, "daylight_through_a_10_nm_film_percent": 19, "width_of_hyperbolic_range_eV": 0.0, "absorption_of_a_small_sphere_in_water_um2_per_um3": {"400 to 700 nm": 14, "700 to 1350 nm": 3.2}, "mean_interband_ε2_from_800_to_2500_nm": 59}, "structure": {"cell": {"a": 14.163, "b": 5.616, "c": 6.454, "beta": 95.93}, "sites": [["Au", "4g", 0, 0.2392, 0], ["Au", "4i", 0.2665, 0, 0.287], ["Au", "8j", 0.1091, 0.2454, 0.3971], ["Ga", "4i", 0.4485, 0, 0.2933], ["Bi", "4i", 0.1773, 0, 0.863]], "relaxed_in": "r²SCAN", "starting_structure": "a calculated one from the Alexandria database"}, "ground_state": {"method": "r²SCAN", "program": "dft", "energy_above_hull_meV_per_atom": 76, "magnetic_order": "none"}, "notes_on_the_results": {"notes": ["The free electrons' plasma energy is 4.04 eV (4.6 at 21° from c, 3.9 along b and 3.5 at 15° from a). The plasmon is given for light polarised in the direction in which the crystal conducts best. With the transitions between bands, the lowest plasmon lies at 10.32 eV, where that polarisation's ε₁ rises through zero and ε₂, with the free electrons' part, is 1.6.", "For light polarised in the direction in which the crystal conducts best, the ε₂ of the transitions between bands is already over 1 at 0.3 eV, the lowest energy that is looked at, so no onset is given. A clear window, in which it stays under 1 just above the plasmon, is looked for only where the plasmon lies under 5 eV.", "At 633 nm, by axis, ε is −20 + 21i at 29° from c, −15 + 28i along b and −6.6 + 24i at 23° from a. Depending on the polarisation, the reflectance runs from 62 to 75%, a contrast of 13 points.", "The absorption of a small sphere of it in water has no strong, clear peak between 0.5 and 5 eV, but rises to 99 μm² per μm³ by 5 eV. The sphere's plasmon needs ε₁ near −3.5 and a small ε₂.", "From 1.20 eV to 1.49 eV, ε₁ is negative for one polarisation and positive for another, and that is the widest of several such stretches. But to count as hyperbolic it has to be larger in size than ε₂ in both, and no such range is 0.05 eV wide. Within that stretch it comes nearest at 1.40 eV, where ε is −24 + 44i at 22° from c and 2.4 + 37i at 16° from a."]}, "run_times": {"this_property": ["r²SCAN single point with independent-particle optics (12 atoms, 240 k-points, 120-point k-mesh for the optics, 178 bands, k·p interpolation between the k-points): 42 s on 16 vCPUs (Intel Xeon)."]}}